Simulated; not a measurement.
{"formula": "Pd8AuSb2", "space_group": "Cm", "property": "Bader charges", "method": {"name": "r²SCAN, with Bader's analysis of the density", "program": "our DFT code", "known_error": "In our tests on over 100 crystals, our DFT code's and VASP's mean charges of an element differed by 0.01 e in the median, and by about 0.3 e at most, in perchlorates, where our DFT code's match a calculation with all the electrons."}, "notes": ["Sites are numbered by element in the order of the structure's list, and are given only where an element's atoms differ by 0.05 e or more.", "A Bader charge is not an oxidation state: in a salt it's usually smaller, and in an alloy it also counts how the atoms share the space.", "Our own script averages the atoms' charges, and gives any maximum of the density on a bond between two like atoms of a non-metal or metalloid to those atoms.", "Electrons between the atoms, as in an electride, count as an atom's unless the density has a maximum there.", "The values leave out spin–orbit coupling."], "structure": {"cell": {"a": 7.312, "b": 13.495, "c": 4.674, "beta": 126.79}, "sites": [["Pd", "2a", 0, 0, 0], ["Pd", "2a", 0.2413, 0, 0.7371], ["Pd", "4b", 0.068, 0.3659, 0.9456], ["Pd", "4b", 0.2832, 0.1721, 0.1565], ["Pd", "4b", 0.2927, 0.3111, 0.6593], ["Au", "2a", 0.5451, 0, 0.4602], ["Sb", "4b", 0.0172, 0.1566, 0.3819]], "relaxed_in": "r²SCAN", "starting_structure": "a calculated one from the Alexandria database"}, "values": {"mean_charges_e": {"Pd": -0.15, "Au": -0.21, "Sb": 0.7}, "charges_of_unlike_sites_e": {"Pd1": -0.11, "Pd2": -0.2, "Pd3": -0.09, "Pd4": -0.15, "Pd5": -0.2}, "mean_basin_volumes_Å3": {"Pd": 16.4, "Au": 19.6, "Sb": 17.1}}, "ground_state": {"method": "r²SCAN", "program": "our DFT code", "energy_above_hull_meV_per_atom": 53, "magnetic_order": "none"}, "run_times": {"this_property": ["Our DFT code, r²SCAN single point with Bader charges (11 atoms, 540 k-points): 74 s on 16 vCPUs (Intel Xeon)."]}}